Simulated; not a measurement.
{"formula": "Ba6W2ON6", "space_group": "R-3", "property": "elastic stiffness", "method": {"name": "r²SCAN, from the stresses under strains of about 1% with the atoms relaxed, at 0 K", "program": "dft", "known_error": "In our tests of r²SCAN on semiconductors and insulators without moments, the bulk modulus was typically 6% from the measured one (167 crystals), and the shear modulus 4%, mostly too high (57)."}, "notes": ["The constants are the independent ones, in Voigt's notation, with x along a and y in the plane of a and b.", "The first three moduli are a polycrystal's, as Hill's means of Reuss's and Voigt's bounds, and they give the sound speeds and the Debye temperature. The hydrostatic bulk modulus is a single crystal's, in the limit of zero pressure. The minimum conductivity is Cahill's estimate of what vibrations alone would carry in the same solid fully disordered, at high temperature, and isn't the crystal's.", "An elastically stable crystal can still have unstable vibrations.", "The values leave out spin–orbit coupling."], "structure": {"cell": {"a": 8.127, "c": 17.644}, "sites": [["Ba", "18f", 0.0237, 0.4331, 0.7499], ["W", "6c", 0, 0, 0.2527], ["O", "3a", 0, 0, 0], ["N", "18f", 0.0171, 0.2344, 0.2413]], "relaxed_in": "r²SCAN", "starting_structure": "a calculated one from the Open Quantum Materials Database"}, "values": {"bulk_modulus_GPa": 55.7, "shear_modulus_GPa": 25.3, "young_modulus_GPa": 65.8, "poisson_ratio": 0.3, "elastically_stable": true, "elastic_constants_GPa": {"C11": 105, "C12": 41.0, "C13": 42.7, "C33": 59.1, "C44": 26.7, "C14": 4.5, "C15": -1.6}, "density_g_per_cm3": 6.38, "hydrostatic_bulk_modulus_GPa": 53.4, "bulk_modulus_bounds_GPa": [53.4, 58.1], "shear_modulus_bounds_GPa": [23.8, 26.7], "universal_anisotropy_index": 0.69, "bulk_over_shear_modulus": 2.21, "young_moduli_along_x_y_z_GPa": [72.1, 72.1, 34.2], "linear_compressibilities_along_x_y_z_per_TPa": [3.28, 3.28, 12.2], "longitudinal_sound_speed_km_per_s": 3.74, "transverse_sound_speed_km_per_s": 1.99, "mean_sound_speed_km_per_s": 2.22, "debye_temperature_K": 235, "minimum_lattice_thermal_conductivity_W_per_m_K": 0.54}, "ground_state": {"method": "r²SCAN", "program": "dft", "energy_above_hull_meV_per_atom": 80, "magnetic_order": "none"}, "notes_on_the_results": {"notes": ["The remaining notes are on the crystal's structure and ground state.", "At its size, the gap in r²SCAN is typically 20 to 40% too narrow, by our tests, and can be under half the real one."]}, "run_times": {"this_property": ["r²SCAN relaxation in a fixed cell for the elastic constants, 5 runs (15 atoms, 4×4×4 k-mesh): from 13 s (4 steps) to 26 s (6 steps) on 16 vCPUs (AMD EPYC), summing to 96 s."]}}